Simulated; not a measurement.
{"formula": "MgVSi2O6", "space_group": "C2/c", "property": "infrared spectrum", "method": {"name": "r²SCAN+U (U = 1 eV on V), from the harmonic vibrations at Γ and the Born charges, with those charges from Berry phases, and with the electronic permittivity in HSE06", "program": "dft", "known_error": "In our tests of r²SCAN on 200 measured infrared and Raman lines of 41 crystals, half of the frequencies were within 1.6% and nine in ten within 7%, soft ones worst, but no intensity was compared with a measurement; none of those tests was on a magnet."}, "notes": ["In our tests HSE06's electronic permittivity was 5% below the measured one in MnO, and 7 to 25% below PBEsol+U's in four oxides.", "By symmetry, the optical modes are 14Ag + 16Bg, seen in Raman spectra alone; and 13Au + 14Bu, seen in infrared spectra alone.", "Only a few kinds of bond are examined in naming a mode's motion, so it may also stretch others.", "The lines are at their harmonic, transverse frequencies. Stability away from Γ wasn't calculated. Intensities are areas, averaged over directions and for a mole of the formula as it's written. A relative one has the largest as 100, and is null where symmetry forbids the line. Brackets give the direction of the field that is absorbed. Only the main shares of the kinetic energy are given.", "The remaining notes are on the crystal's structure and ground state.", "In our tests on oxides, the gap in r²SCAN with a U missed measured ones by 0.5 eV on average, and was about as often too wide as too narrow.", "r²SCAN+U can choose the wrong magnetic order, or give one to a crystal that really has none."], "caution": "Some of these results are doubtful; see the notes after them.", "values": {"infrared_active_lines": 27, "strongest_line_cm-1": 947, "its_intensity_km_per_mol": 1083, "total_intensity_km_per_mol": 6929, "highest_polar_longitudinal_frequency_cm-1": 1149, "lines": [{"frequency_cm-1": 115, "symmetry": "Ag", "relative_intensity": null, "raman_active": true, "kinetic_energy": "O 70%, Si 27%"}, {"frequency_cm-1": 137, "symmetry": "Bg", "relative_intensity": null, "raman_active": true, "kinetic_energy": "O 38%, Si 27%, V 25%"}, {"frequency_cm-1": 154, "symmetry": "Bu (⊥ b)", "relative_intensity": 0, "raman_active": false, "kinetic_energy": "O 82%"}, {"frequency_cm-1": 154, "symmetry": "Bg", "relative_intensity": null, "raman_active": true, "kinetic_energy": "O 77%, Si 16%"}, {"frequency_cm-1": 170, "symmetry": "Bg", "relative_intensity": null, "raman_active": true, "kinetic_energy": "O 43%, Mg 30%, V 24%"}, {"frequency_cm-1": 193, "symmetry": "Ag", "relative_intensity": null, "raman_active": true, "kinetic_energy": "Mg 41%, O 35%, Si 24%"}, {"frequency_cm-1": 202, "symmetry": "Au (∥ b)", "relative_intensity": 7, "raman_active": false, "kinetic_energy": "O 66%, V 19%"}, {"frequency_cm-1": 206, "symmetry": "Ag", "relative_intensity": null, "raman_active": true, "kinetic_energy": "O 51%, V 32%"}, {"frequency_cm-1": 216, "symmetry": "Bu (⊥ b)", "relative_intensity": 1, "raman_active": false, "kinetic_energy": "Mg 31%, O 30%, V 29%"}, {"frequency_cm-1": 249, "symmetry": "Bg", "relative_intensity": null, "raman_active": true, "kinetic_energy": "Mg 41%, V 36%, O 19%"}, {"frequency_cm-1": 262, "symmetry": "Ag", "relative_intensity": null, "raman_active": true, "kinetic_energy": "O 39%, V 35%, Si 23%"}, {"frequency_cm-1": 264, "symmetry": "Bu (⊥ b)", "relative_intensity": 2, "raman_active": false, "kinetic_energy": "O 54%, Mg 23%, V 16%"}, {"frequency_cm-1": 269, "symmetry": "Bg", "relative_intensity": null, "raman_active": true, "kinetic_energy": "V 45%, O 24%, Mg 21%"}, {"frequency_cm-1": 269, "symmetry": "Au (∥ b)", "relative_intensity": 12, "raman_active": false, "kinetic_energy": "Mg 66%, O 20%"}, {"frequency_cm-1": 277, "symmetry": "Bu (⊥ b)", "relative_intensity": 5, "raman_active": false, "kinetic_energy": "O 58%, V 32%"}, {"frequency_cm-1": 296, "symmetry": "Ag", "relative_intensity": null, "raman_active": true, "kinetic_energy": "O 52%, Mg 27%"}, {"frequency_cm-1": 316, "symmetry": "Bu (⊥ b)", "relative_intensity": 26, "raman_active": false, "kinetic_energy": "Mg 44%, V 27%, O 27%"}, {"frequency_cm-1": 318, "symmetry": "Ag", "relative_intensity": null, "raman_active": true, "kinetic_energy": "O 77%, Mg 17%"}, {"frequency_cm-1": 318, "symmetry": "Bg", "relative_intensity": null, "raman_active": true, "kinetic_energy": "O 66%, V 16%"}, {"frequency_cm-1": 325, "symmetry": "Au (∥ b)", "relative_intensity": 4, "raman_active": false, "kinetic_energy": "O 50%, V 41%"}, {"frequency_cm-1": 338, "symmetry": "Au (∥ b)", "relative_intensity": 1, "raman_active": false, "kinetic_energy": "O 82%"}, {"frequency_cm-1": 341, "symmetry": "Bg", "relative_intensity": null, "raman_active": true, "kinetic_energy": "O 59%, V 25%"}, {"frequency_cm-1": 358, "symmetry": "Bu (⊥ b)", "relative_intensity": 0, "raman_active": false, "kinetic_energy": "O 55%, Si 21%"}, {"frequency_cm-1": 365, "symmetry": "Bg", "relative_intensity": null, "raman_active": true, "kinetic_energy": "O 82%"}, {"frequency_cm-1": 379, "symmetry": "Ag", "relative_intensity": null, "raman_active": true, "kinetic_energy": "O 79%"}, {"frequency_cm-1": 389, "symmetry": "Au (∥ b)", "relative_intensity": 0, "raman_active": false, "kinetic_energy": "O 67%, Si 31%"}, {"frequency_cm-1": 406, "symmetry": "Bu (⊥ b)", "relative_intensity": 14, "raman_active": false, "kinetic_energy": "O 59%, Mg 27%"}, {"frequency_cm-1": 415, "symmetry": "Au (∥ b)", "relative_intensity": 8, "raman_active": false, "kinetic_energy": "O 92%"}, {"frequency_cm-1": 420, "symmetry": "Ag", "relative_intensity": null, "raman_active": true, "kinetic_energy": "O 86%"}, {"frequency_cm-1": 456, "symmetry": "Bu (⊥ b)", "relative_intensity": 13, "raman_active": false, "kinetic_energy": "O 78%"}, {"frequency_cm-1": 460, "symmetry": "Bg", "relative_intensity": null, "raman_active": true, "kinetic_energy": "O 59%, Mg 25%"}, {"frequency_cm-1": 465, "symmetry": "Bg", "relative_intensity": null, "raman_active": true, "kinetic_energy": "Si 37%, O 35%, Mg 17%"}, {"frequency_cm-1": 466, "symmetry": "Au (∥ b)", "relative_intensity": 0, "raman_active": false, "kinetic_energy": "O 63%, Si 29%"}, {"frequency_cm-1": 483, "symmetry": "Au (∥ b)", "relative_intensity": 42, "raman_active": false, "kinetic_energy": "O 79%, Si 20%"}, {"frequency_cm-1": 497, "symmetry": "Ag", "relative_intensity": null, "raman_active": true, "kinetic_energy": "O 75%, Si 25%"}, {"frequency_cm-1": 500, "symmetry": "Bu (⊥ b)", "relative_intensity": 91, "raman_active": false, "kinetic_energy": "O 61%, Mg 21%, Si 15%"}, {"frequency_cm-1": 503, "symmetry": "Bg", "relative_intensity": null, "raman_active": true, "kinetic_energy": "O 94%"}, {"frequency_cm-1": 529, "symmetry": "Au (∥ b)", "relative_intensity": 0, "raman_active": false, "kinetic_energy": "O 91%"}, {"frequency_cm-1": 530, "symmetry": "Bu (⊥ b)", "relative_intensity": 2, "raman_active": false, "kinetic_energy": "O 44%, Si 40%"}, {"frequency_cm-1": 550, "symmetry": "Ag", "relative_intensity": null, "raman_active": true, "kinetic_energy": "O 59%, Si 38%"}, {"frequency_cm-1": 558, "symmetry": "Bg", "relative_intensity": null, "raman_active": true, "kinetic_energy": "O 66%, Si 19%"}, {"frequency_cm-1": 621, "symmetry": "Bu (⊥ b)", "relative_intensity": 18, "raman_active": false, "kinetic_energy": "O 58%, Si 37%"}, {"frequency_cm-1": 656, "symmetry": "Ag", "relative_intensity": null, "raman_active": true, "kinetic_energy": "O 69%, Si 27%"}, {"frequency_cm-1": 726, "symmetry": "Bg", "relative_intensity": null, "raman_active": true, "kinetic_energy": "Si 81%, O 17%", "motion": "stretches Si–O"}, {"frequency_cm-1": 743, "symmetry": "Au (∥ b)", "relative_intensity": 0, "raman_active": false, "kinetic_energy": "Si 80%, O 19%", "motion": "stretches Si–O"}, {"frequency_cm-1": 893, "symmetry": "Bg", "relative_intensity": null, "raman_active": true, "kinetic_energy": "O 77%, Si 23%", "motion": "stretches Si–O"}, {"frequency_cm-1": 902, "symmetry": "Au (∥ b)", "relative_intensity": 31, "raman_active": false, "kinetic_energy": "O 79%, Si 21%", "motion": "stretches Si–O"}, {"frequency_cm-1": 936, "symmetry": "Ag", "relative_intensity": null, "raman_active": true, "kinetic_energy": "O 78%, Si 22%", "motion": "stretches Si–O"}, {"frequency_cm-1": 937, "symmetry": "Bu (⊥ b)", "relative_intensity": 98, "raman_active": false, "kinetic_energy": "O 79%, Si 21%", "motion": "stretches Si–O"}, {"frequency_cm-1": 947, "symmetry": "Bu (⊥ b)", "relative_intensity": 100, "raman_active": false, "kinetic_energy": "O 66%, Si 34%", "motion": "stretches Si–O"}, {"frequency_cm-1": 993, "symmetry": "Ag", "relative_intensity": null, "raman_active": true, "kinetic_energy": "O 62%, Si 38%", "motion": "stretches Si–O"}, {"frequency_cm-1": 1002, "symmetry": "Au (∥ b)", "relative_intensity": 43, "raman_active": false, "kinetic_energy": "O 89%", "motion": "stretches Si–O"}, {"frequency_cm-1": 1017, "symmetry": "Bg", "relative_intensity": null, "raman_active": true, "kinetic_energy": "O 84%, Si 16%", "motion": "stretches Si–O"}, {"frequency_cm-1": 1037, "symmetry": "Bg", "relative_intensity": null, "raman_active": true, "kinetic_energy": "O 63%, Si 37%", "motion": "stretches Si–O"}, {"frequency_cm-1": 1042, "symmetry": "Ag", "relative_intensity": null, "raman_active": true, "kinetic_energy": "O 68%, Si 32%", "motion": "stretches Si–O"}, {"frequency_cm-1": 1049, "symmetry": "Bu (⊥ b)", "relative_intensity": 55, "raman_active": false, "kinetic_energy": "O 63%, Si 37%", "motion": "stretches Si–O"}, {"frequency_cm-1": 1061, "symmetry": "Au (∥ b)", "relative_intensity": 62, "raman_active": false, "kinetic_energy": "O 61%, Si 39%", "motion": "stretches Si–O"}]}, "structure": {"cell": {"a": 10.124, "b": 8.864, "c": 5.326, "beta": 111.87}, "sites": [["Mg", "4e", 0, 0.263, 0.25], ["V", "4e", 0, 0.9098, 0.25], ["Si", "8f", 0.2056, 0.4102, 0.697], ["O", "8f", 0.1184, 0.2569, 0.6509], ["O", "8f", 0.1226, 0.0982, 0.1743], ["O", "8f", 0.1524, 0.5297, 0.8779]], "relaxed_in": "r²SCAN+U (U = 1 eV on V)", "starting_structure": "a calculated one from the Materials Project"}, "ground_state": {"method": "r²SCAN+U", "program": "dft", "energy_above_hull_meV_per_atom": 21, "magnetic_order": "antiferromagnetic"}, "notes_on_the_results": {"notes": ["The second strongest line, at 937 cm⁻¹, is 98% as strong as the strongest, so a small error could make them change places.", "The Born charges, as means over directions and each element's atoms, are 2.11 for Mg, 1.93 for V, 3.31 for Si and −1.78 for O. A line's dipole needn't follow from the mean Born charges, since their principal values run from −2.85 to −1.14 for O.", "The remaining notes are on the crystal's structure and ground state.", "The crystal's relaxation moved far from the starting structure."]}, "run_times": {"this_property": ["r²SCAN+U finite-difference Γ-point phonons with their ground state (20 atoms, 75 k-points, spin-polarised): 17 min on 16 vCPUs (Intel Xeon).", "r²SCAN+U single point with Berry-phase polarisation, 31 runs (20 atoms, 150 k-points, spin-polarised): 13 s to 1.7 min each on 16 vCPUs, summing to 16 min.", "HSE06 single point (20 atoms, 24 k-points, spin-polarised): 83 s on 16 vCPUs (Intel Xeon).", "HSE06 DFPT permittivity and Born charges with their ground state (20 atoms, 24 k-points, further k-points of its own for the field's response, spin-polarised): 3.4 min on 32 vCPUs (Intel Xeon).", "Together these used 11 vCPU-hours."]}}